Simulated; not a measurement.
{"formula": "Mg3(BO3)2", "space_group": "Pnnm", "property": "point defect", "of": {"defect": "Al on Mg's site", "site": ["Mg", "2a", 0, 0, 0]}, "method": {"name": "HSE06 supercell at one k-point, with the atoms held where r²SCAN left them after a search in PBEsol, and corrected for its size", "program": "VASP 6.6.1, with our DFT code for the band gap and the permittivities, and pydefect 0.10.1 for the correction"}, "notes": ["Charges from +1 to −1 were calculated, in a supercell of 88 atoms whose images lie 10.0 Å apart. There, at one mean-value k-point, away from Γ, VASP relaxed twelve defect structures with PBEsol, and then, with r²SCAN, the best at each charge that the defect held. A relaxation stops, often at its first step in the second functional, once it is predicted to gain under 4 meV more in the first or 8 meV in the second, and that gain is counted. One that runs out of steps may have up to 50 meV left. The size correction (after Kumagai and Oba) uses a static permittivity of 7.0 to 7.4 by axis. Of two sites it is on the one that is lowest at a charge of +1, by 0.07 eV in PBEsol. Its other charges were started only there, and on another site its levels may differ.", "Only the nearest neighbours are listed, so longer bonds may be left out.", "The remaining notes are on the crystal's structure and ground state.", "The gap in r²SCAN is typically 20 to 30% too narrow, by our tests."], "caution": "Some of these results are doubtful; see the notes after them.", "structure": {"cell": {"a": 4.499, "b": 5.39, "c": 8.411}, "sites": [["Mg", "2a", 0, 0, 0], ["Mg", "4f", 0, 0.5, 0.1867], ["B", "4g", 0.4539, 0.2555, 0], ["O", "4g", 0.2508, 0.6793, 0], ["O", "8h", 0.2019, 0.7044, 0.3609]], "relaxed_in": "r²SCAN", "starting_structure": "a measured one from the Crystallography Open Database"}, "values": {"host_band_gap_eV": 7.27, "stable_charges": null, "transition_levels": [{"charges": "+1/-1", "above_valence_band_eV": null, "below_conduction_band_eV": null}]}, "ground_state": {"method": "r²SCAN", "program": "our DFT code", "energy_above_hull_meV_per_atom": 0, "magnetic_order": "none"}, "notes_on_the_results": {"notes": ["VASP then ran HSE06 on three of the defect's structures and on the perfect cell, with the atoms held. Those are the states that were stable in r²SCAN or might become so, and the hybrid hasn't tested any other charge. The valence-band top is the perfect cell's highest level, moved by r²SCAN's step from its k-point to the true top, and the gap of 7.3 eV is HSE06's by our DFT code.", "The study in r²SCAN has these doubts. At a charge of −1, but for the move of the conduction-band bottom to HSE06's, electrons are bound hardly more deeply than in the perfect crystal, if at all, and may lie on the host. So that charge isn't counted. Whether a charge more negative than +1 is stable isn't known, since that turns on an energy that this method can't give. The hybrid ran only on its structures, so a level beside a charge of −1 isn't settled here either.", "As the Fermi level rises through the gap, the defect's charge seems to go from +1 to −1. (+1/−1) isn't settled, and came out 5.59 eV above the valence-band top and 1.67 eV below the conduction-band bottom. It takes more than one electron at once (negative U), and there the charge 0 lies 0.36 eV higher.", "Counting from the valence-band top, the study from r²SCAN's energies, in the same gap, has (+1/−1) at 5.61 eV. Not all of that study's levels are settled.", "At a charge of +1, it has 6 O at 1.91 to 1.95 Å and 2 B at 2.39 Å, where Mg had 6 O at 2.06 to 2.09 Å and 2 B at 2.46 Å. At a charge of −1, it has 6 O at 1.88 to 2.01 Å and 2 B at 2.26 to 2.45 Å, where Mg had 6 O at 2.06 to 2.09 Å and 2 B at 2.46 Å.", "HSE06 often makes so wide a gap too narrow, by a few tenths of an eV or, in the widest, by over 2 eV, so levels may lie further from one edge or both than is given, and one just inside the true gap may be missed."], "on_the_method": {"known_error": "Twenty donors' levels were 0.13 eV from measured ones on average, but the eight deeper than 0.1 eV were 0.3 off and the worst 1.2."}}, "run_times": {"this_property": ["Our DFT code, r²SCAN single point (22 atoms, 48 k-points): 7 s on 4 vCPUs (AMD EPYC).", "Our DFT code, HSE06 single point with band energies (22 atoms, 32 k-points, bands at 1 k-point): 38 s on 16 vCPUs (AMD EPYC).", "Our DFT code, r²SCAN single point with band energies (22 atoms, 108 k-points, bands at 4 k-points): 11 s on 4 vCPUs (AMD EPYC).", "Our DFT code, r²SCAN DFPT Γ-point phonons, permittivity and Born charges with their ground state (22 atoms, 48 k-points, further k-points of its own for the field's response): 25 s on 16 vCPUs (AMD EPYC).", "pydefect, finite-size charge corrections, 13 runs: 2 to 3 s each on 4 vCPUs, summing to 33 s.", "Its runs, timed or not, include those on the perfect crystal, and the semilocal search for the defect's structures."]}}